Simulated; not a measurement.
{"formula": "Y2NiRhO6", "space_group": "C2/m", "property": "orbital make-up of the electronic states", "method": {"name": "r²SCAN+U (U = 2.4 eV on Ni), with Löwdin's projections of the states", "program": "our DFT code", "known_error": "In our tests on eleven compounds of Cr to Ni, VASP's U, which acts on other orbitals than our DFT code's, gave the d states 1 to 9 points more of the valence edge, in one made the lowest empty state another band's, and moved the d states' centre up by up to 0.4 eV and the anion's p down by up to 0.6 in the five where those were compared, while another choice of orbitals often changes a share by 10 to 60% of itself."}, "notes": ["Our DFT code projects the states on free atoms' orbitals, made orthogonal by Löwdin's method, and our own script averages over energy, so counts and shares are approximate.", "A shell's centre is the mean energy of the middle 80% of its filled states, over all its element's atoms, and its marks are the means around their 10% and 90% points. Its count includes its share of the bonds, so a formally empty shell has one too.", "What a shell has below the lowest energy that is counted, as in the 2s bands of N, O and F, is left out, so its count can be short.", "Energies are from the valence-band top, and states are counted down to −12 eV. A shell may have gaps between its marks, so its centre is a mean and needn't be a level. Weight in a distant band can pull a mark far out, and the centre too.", "The U lowers the filled states of the shell that it acts on and raises the empty ones, so these figures depend on its size.", "The shares of the highest filled and the lowest empty state are means over any states that are degenerate with them. Those within 0.3 eV can differ, since a flatter band nearby can outweigh that state.", "The rest of the states lies in shells that aren't named, such as most elements' outer s, or in no orbital, as between the atoms. Most metals' empty p shells aren't projected on, so their neighbours' counts and shares take in part of that weight.", "The d shell of Y is wide enough to take in part of the neighbours' states, so its weight in the filled states can be too high.", "The remaining notes are on the crystal's structure and ground state.", "r²SCAN+U can choose the wrong magnetic order, or give one to a crystal that really has none."], "caution": "The crystal's structure or ground state is in some doubt; see the notes after the results.", "structure": {"cell": {"a": 9.541, "b": 5.381, "c": 5.444, "beta": 125.01}, "sites": [["Y", "4i", 0.2503, 0, 0.7236], ["Ni", "2a", 0, 0, 0], ["Rh", "2d", 0, 0.5, 0.5], ["O", "4i", 0.2576, 0, 0.1392], ["O", "8j", 0.0707, 0.2506, 0.321]], "relaxed_in": "r²SCAN+U (U = 2.4 eV on Ni)", "starting_structure": "a calculated one from the Alexandria database"}, "values": {"filled_shells": {"Y 4d": {"electrons_per_atom": 1.2, "centre_eV": -3.83, "lower_mark_eV": -5.9, "upper_mark_eV": -1.2}, "Ni 3d": {"electrons_per_atom": 8.2, "centre_eV": -3.22, "lower_mark_eV": -5.8, "upper_mark_eV": -1.3}, "Rh 4d": {"electrons_per_atom": 7.0, "centre_eV": -3.26, "lower_mark_eV": -6.2, "upper_mark_eV": -0.2}, "O 2p": {"electrons_per_atom": 5.0, "centre_eV": -3.42, "lower_mark_eV": -5.9, "upper_mark_eV": -1.2}}, "shares_within_0.3_eV_of_the_valence_band_top_percent": {"Rh 4d": 52, "O 2p": 40, "Y 4d": 3, "Ni 3d": 3, "the rest": 2}, "shares_within_0.3_eV_of_the_conduction_band_bottom_percent": {"Rh 4d": 55, "O 2p": 37, "Ni 3d": 3, "Y 4d": 3, "the rest": 3}, "shares_of_the_highest_filled_state_percent": {"O 2p": 49, "Rh 4d": 38, "Ni 3d": 7, "Y 4d": 4, "the rest": 2}, "shares_of_the_lowest_empty_state_percent": {"Rh 4d": 61, "O 2p": 32, "Y 4d": 3, "the rest": 3}}, "ground_state": {"method": "r²SCAN+U", "program": "our DFT code", "energy_above_hull_meV_per_atom": 89, "magnetic_order": "antiferromagnetic"}, "notes_on_the_results": {"notes": ["The remaining notes are on the crystal's structure and ground state.", "Another structure of this formula, one built by analogy with a form of La₂NiRhO₆, in space group P2_1/c, lies 73 meV per atom below the crystal.", "In its magnetic order, a distortion strains the crystal by up to 1.5% and shifts atoms by up to 0.05 Å, which is averaged out in the structure that is given.", "The electrons with a U may settle in several states, and this is the lowest that a search found in this cell.", "The crystal has moments on Rh, which has no U, and in our tests on such compounds so narrow a gap in r²SCAN+U was typically a seventh of HSE06's.", "The ground state leaves out spin–orbit coupling, which is strong on Rh, and can change or remove the moments, and with them the order and any gap."]}, "run_times": {"this_property": ["Our DFT code, r²SCAN+U single point with density of states (20 atoms, 144 k-points, 800-point k-mesh for the density of states, spin-polarised): 4.6 min on 16 vCPUs (Intel Xeon)."]}}